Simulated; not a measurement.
{"formula": "Sr4Nb2O9", "space_group": "P6_3/m", "property": "point defect", "of": {"defect": "interstitial H"}, "method": {"name": "r²SCAN supercell at one k-point, searched from several starting structures in PBEsol, corrected for its size, and set against HSE06's band edges", "program": "VASP 6.6.1, with our DFT code for the band edges and the permittivity, and pydefect 0.10.1 for the correction", "known_error": "Hydrogen's levels were 0.07 eV from measured ones on average in eight semiconductors, though in wide gaps it came out deep where a shallow state is also seen; formation energies were 0.5 eV off for Schottky and Frenkel pairs, nearly all in halides, and a like calculation of neutral oxygen vacancies was 0.8 eV off."}, "notes": ["Charges from +1 to −1 were calculated, in a supercell of 90 atoms whose images lie 10.2 Å apart. There, at one mean-value k-point, away from Γ, VASP relaxed eleven defect structures with PBEsol, and then, with r²SCAN, the best at each charge that the defect held. A relaxation stops, often at its first step in the second functional, once it is predicted to gain under 4 meV more in the first or 8 meV in the second, and that gain is counted. One that runs out of steps may have up to 50 meV left. The size correction (after Kumagai and Oba) uses a static permittivity of 16.5 to 19.6 by axis.", "Only its likeliest places were calculated, so a lower one may have been missed. Only the nearest neighbours are listed, so longer bonds may be left out. In such a compound of Nb, HSE06's gap may be too wide as well as too narrow, and the levels' depths err with it. The edges' error also passes into the formation energies of charged states, and of those with a shallow or localised carrier.", "The remaining notes are on the crystal's structure and ground state.", "In a wide-gap oxide of Ti, V, Nb, Ta, Mo or W, the gap in r²SCAN is typically 0 to 15% below the measured edge of absorption, by our tests."], "values": {"host_band_gap_eV": 5.42, "stable_charges": [1, -1], "transition_levels": [{"charges": "+1/-1", "above_valence_band_eV": 3.67, "below_conduction_band_eV": 1.75}], "formation_energy_with_fermi_level_at_valence_band_top_eV": {"+1": -2.22, "0": 1.83, "-1": 5.11}, "formation_energy_with_fermi_level_in_mid_gap_eV": 0.48, "growth_for_these_energies": {"favours_the_defect": "most", "chemical_potentials_from_elements_at_0_K_eV": {"H": -0.71}, "in_equilibrium_with": ["H₂ gas at 1000 K and 1 bar"]}, "capture_of_a_carrier": {"charge_before": -1, "captures": "hole", "zero_phonon_line_eV": 3.28, "relaxation_energy_eV": 2.23, "mean_phonon_energy_meV": null, "huang_rhys_factor": null, "classical_barrier_to_nonradiative_capture_eV": null, "emission_peak_if_radiative_eV": 1.04, "emission_width_at_300_K_eV": 0.83}}, "structure": {"cell": {"a": 5.883, "c": 15.692}, "sites": [["Sr", "2a", 0, 0, 0.25], ["Sr", "2b", 0, 0, 0], ["Sr", "4f", "1/3", "2/3", 0.1389], ["Nb", "4f", "1/3", "2/3", 0.6542], ["O", "6h", 0.448, 0.0374, 0.25], ["O", "12i", 0.0826, 0.3501, 0.6032]], "relaxed_in": "r²SCAN", "starting_structure": "a calculated one from the Materials Project"}, "ground_state": {"method": "r²SCAN", "program": "our DFT code", "energy_above_hull_meV_per_atom": 0, "magnetic_order": "none"}, "notes_on_the_results": {"notes": ["Aligned by the mean electrostatic potential, HSE06's valence-band top lies 0.75 eV below r²SCAN's, and its conduction-band bottom 0.36 eV above r²SCAN's, whose gap is 4.30 eV with the supercell's settings. Unless it is said below, a deep level stays put while those edges move, so its depth changes by that edge's shift.", "The level (+1/−1) takes more than one electron at once (negative U), and there the charge 0 lies 0.39 eV higher.", "At a charge of +1, it has 1 O at 1.02 Å, and 2 O atoms have moved 0.6 to 0.8 Å towards it. At a charge of −1, it has 1 Nb at 1.92 Å and 1 Sr at 2.46 Å.", "At a charge of −1 the defect can capture a hole from the valence-band top, which frees 3.28 eV. The atoms then rearrange, by 11.9 amu^½ Å in mass-weighted distance, and give 2.23 eV to phonons, so the emission peaks at 1.04 eV. Of that relaxation, 0.28 eV is the correction for the cell's size, mostly for the ions' polarisation beyond it. The motion and its forces are only those within the cell. An atom moves by 1.5 Å or more, so that distance is too long if a like site lies nearer. By the forces that set off that motion, the phonons' mean energy is 25 meV, and so the Huang–Rhys factor is 91. That makes the band 0.55 eV wide at half its height in the cold, and 0.83 eV at 300 K. The two states' parabolas cross 0.12 eV up, which is the classical barrier to capture without light. Any error in HSE06's gap passes into these energies. This capture is at the level (0/−1), 3.28 eV above the valence-band top and 2.14 eV below the conduction-band bottom. That isn't among the levels above, since the state at a charge of 0 misses being stable by 0.39 eV where it comes nearest. In that state, with one unpaired electron and 59% of the atoms' spin on one Nb, it has 1 O at 1.00 Å, and one O atom has moved 0.7 Å towards it. One pair of parabolas doesn't describe so long a move, so the phonons' energy, the Huang–Rhys factor and the barrier can't be trusted. The hole is taken from its band's edge, though by this method it first traps itself in this crystal, by 0.88 eV, which would lower the zero-phonon line by as much. In our tests in GaN, this method's emission peaks were 0.15 to 0.9 eV too low.", "H₂ is taken as no richer than at 1000 K and 1 bar, and all else is at 0 K. Steam and hydrogen's other gaseous compounds are counted only as solids at 0 K, so in a crystal that hydrogen reduces easily the true formation energy is higher. With the Fermi level less than 2.22 eV above the valence-band top, or less than 0.31 eV below the conduction-band bottom, its energy is below zero, so it would form until it had pushed the Fermi level back.", "The remaining notes are on the crystal's structure and ground state.", "The crystal's relaxation began in space group P-1 with 30 atoms in the primitive cell, and ended within 0.03 Å of the higher symmetry of space group P6_3/m."]}, "run_times": {"this_property": ["Our DFT code, r²SCAN single point, 2 runs (30 atoms): 16 s (24 k-points) and 48 s (112 k-points) on 16 vCPUs (Intel Xeon).", "Our DFT code, HSE06 single point with band energies (30 atoms, 16 k-points, bands at 1 k-point): 4.0 min on 16 vCPUs (Intel Xeon).", "Our DFT code, r²SCAN single point with band energies (30 atoms, 50 k-points, bands at 4 k-points): 13 s on 16 vCPUs (Intel Xeon).", "Our DFT code, r²SCAN DFPT Γ-point phonons, permittivity and Born charges with their ground state (30 atoms, 24 k-points, 32-point k-mesh for the field's response in a reduced basis): 37 min on 16 vCPUs (Intel Xeon).", "pydefect, finite-size charge corrections, 12 runs: 2 to 3 s each on 4 vCPUs (AMD EPYC), summing to 28 s.", "Its runs, timed or not, include those on the perfect crystal, and any on an element, but not those behind its hull of competing phases."]}}